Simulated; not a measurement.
{"material": "Sr on InAlP₂(110)", "family": "semiconductors under one contact", "design": {"semiconductor": "InAlP2", "face": "(110)", "contact": "Sr"}, "name": "Sr on InAlP₂(110)", "semiconductor": "InAlP2", "semiconductor_face": "(110)", "contact": "Sr", "contact_structure": "fcc", "contact_space_group": "Fm-3m", "spin": "none, so any magnetic order is left out", "terminating_element": null, "segregated_element": null, "method": "Periodic cells of alternating semiconductor and contact, each with two interfaces and its own orientation of the contact, which takes the strain. The learned potential PET-MAD chose each cell's endings and arrangement. Our DFT code then relaxed all but the semiconductor's middle in r²SCAN (PAW, 480 eV). A barrier joins r²SCAN's Fermi level to the bulk's HSE06 band edges through the electrostatic potential in that middle, with spin–orbit coupling in the valence edge. It and the interface energy are means of the cell's two interfaces. The interface energy is against the bulk semiconductor and the strained contact, whose strain energy is the learned potential's, at the chemical potentials given, which are in the middle of any range that is left free, and against the pure element for any added atoms. That with no reservoir has each cell at the potentials that favour it least, of those that the two crystals allow with the difference between the two mixed elements held as given. A relaxation has settled once its forces are under 0.12 eV/Å and the next step promises under 0.03 eV, or once they are under 0.35 eV/Å and two steps have gained under 0.03 eV.", "check_against_measurements": {"summary": "The calculated electron barriers were compared with 84 published values, for cleanly laid metals and a few silicides on 16 semiconductors, and their difference between two semiconductors under one contact was 0.42 eV off (root mean square), or 0.38 eV without two partly finished cases. Diamond, SiC, GaN and ZnO were then set aside, as their barriers had been 0.6 to 1.2 eV off in separate checks of changing the contact, and on the other eleven it was 0.30 eV off, against 0.58 eV for predicting none, with barriers that were 0.16 eV too low on average, and nearly 0.4 eV on ZnS, ZnTe and CdTe. The difference between two contacts on one III–V crystal was worse than predicting none, and so was that between two nitrides or other such compounds on Si or Ge. On Ge, counting a later comparison, six of the seven contacts that were calculated under 0.35 eV measure 0.49 to 0.60. The ordered alloys, InAs, GaSb, AlSb, AlP, BP, BAs, BeTe, CdSe, the polar faces of CdS, compound contacts on any of these but Si and Ge, hole barriers, interface energies and the effect of changing the face are unchecked.", "properties": {"electron barrier": {"bar": "missed, with an error in a change of 0.42 eV, against a bar of 0.40 and 1.50 for predicting no change, once two partly finished cases are counted", "least_change_taken_as_resolved": "0.45 eV"}}, "failed": {"a barrier's change between two contacts on one III–V crystal": "an error in a change of 0.22 eV, against a bar of 0.40 and 0.17 for predicting no change", "a barrier's change between two nitrides or other such compounds on Si or Ge": "an error in a change of 0.36 eV, against a bar of 0.40 and 0.26 for predicting no change"}}, "notes": ["every interface is clean and at 0 K; the search lets the outer 3 to 4 Å of each crystal mix, which for a reactive metal can take up most or all of the contact, as that may be only 11 Å thick", "the search is short and can miss the lowest arrangement, and the barriers have no image lowering or band bending", "the k-mesh is shifted to leave out the zone's centre, so states at a band's very edge aren't sampled; a negative barrier means that the Fermi level lies in the band, and its size is rough", "VASP supplied the band edges' small steps from the k-mesh to the true extrema, and the spin–orbit shift", "the two mixed elements' chemical potentials differ as the energies of formation of InP and AlP do, or as nearly as the contact allows", "InAlP₂ is an ordered crystal, which stands for the alloy with equal parts"], "caution": "Some of these results are doubtful; see the notes after them.", "electron_barrier_eV": 1.16, "hole_barrier_eV": 1.08, "hse06_band_gap_eV": 2.23, "interface_energy_J_per_m2": -2.15, "interface_energy_with_no_reservoir_J_per_m2": -1.9, "values_are": "means over the cells", "cells_without_a_result": 0, "barrier_standard_error_eV": 0.23, "barrier_standard_error_is": "from the difference between a cell's two interfaces", "chemical_potentials_against_the_elements_eV": {"In": -0.36, "Al": -1.1, "P": -0.36, "Sr": 0.0}, "cells": [{"contact_face": "(110)", "contact_strains_percent": [-6.7, -7.0], "area_angstrom2": 45.7, "formula": "Al12In14P31Sr13", "electron_barrier_eV": 1.26, "hole_barrier_eV": 0.97, "interface_energy_J_per_m2": -2.26, "rough_electron_barriers_at_the_semiconductors_upper_and_lower_faces_from_the_field_in_its_middle_eV": [1.93, 0.6], "k_mesh": [4, 4, 1], "largest_force_eV_per_angstrom": 0.042, "relaxation_settled": true, "thickest_mixed_layer_angstrom": 5.5, "contact_atoms": 13, "contact_atoms_over_3.6_angstrom_from_the_semiconductors": 0, "structure_from_the_learned_potential": {"lattice_angstrom": [[4.012, 5.692, 0.0], [-4.012, 5.692, 0.0], [1.212, 1.322, 41.175]], "species": ["P", "Sr", "Sr", "P", "Sr", "P", "Sr", "In", "P", "In", "P", "P", "Al", "Al", "In", "In", "P", "P", "Al", "P", "Al", "P", "In", "In", "P", "P", "Al", "P", "Al", "P", "In", "In", "P", "P", "Al", "P", "Al", "P", "In", "In", "P", "P", "Al", "P", "Al", "P", "P", "P", "In", "In", "Al", "P", "Al", "P", "In", "P", "P", "Sr", "In", "Sr", "Sr", "P", "Sr", "Sr", "P", "P", "Sr", "Sr", "Sr", "Sr"], "cartesian_positions_angstrom": [[-1.006, 5.696, -16.224], [-2.129, 3.045, -16.251], [-1.83, 8.421, -15.791], [-0.284, 1.467, -14.691], [1.159, 5.781, -14.272], [0.232, 8.608, -13.648], [-2.396, 5.689, -13.032], [-1.387, 2.441, -12.444], [0.227, 4.327, -11.946], [-1.202, 9.258, -11.554], [-2.016, 6.982, -10.22], [1.982, 7.03, -10.158], [-0.012, 5.662, -10.02], [-0.131, 11.3, -9.954], [2.02, 8.537, -8.068], [-2.028, 8.476, -8.068], [0.019, 4.393, -8.015], [-0.012, 10.058, -7.962], [-4.012, 5.692, -6.018], [-2.006, 6.986, -6.018], [0.0, 5.692, -6.018], [2.006, 6.986, -6.018], [2.006, 2.846, -4.012], [-2.006, 2.846, -4.012], [0.0, 10.09, -4.012], [0.0, 4.398, -4.012], [-4.012, 5.692, -2.006], [-2.006, 6.986, -2.006], [0.0, 5.692, -2.006], [2.006, 6.986, -2.006], [2.006, 2.846, 0.0], [-2.006, 2.846, 0.0], [0.0, 10.09, 0.0], [0.0, 4.398, 0.0], [-4.012, 5.692, 2.006], [-2.006, 6.986, 2.006], [0.0, 5.692, 2.006], [2.006, 6.986, 2.006], [2.006, 2.846, 4.012], [-2.006, 2.846, 4.012], [0.0, 10.09, 4.012], [0.0, 4.398, 4.012], [-4.012, 5.692, 6.018], [-2.006, 6.986, 6.018], [0.0, 5.692, 6.018], [2.006, 6.986, 6.018], [0.042, 10.092, 8.007], [-0.048, 4.398, 8.035], [-2.007, 8.583, 8.041], [2.001, 8.507, 8.043], [0.012, 11.378, 10.027], [1.97, 6.888, 9.923], [-0.038, 5.683, 10.079], [-2.014, 7.112, 10.12], [-1.744, 8.876, 12.018], [0.248, 10.395, 12.165], [-0.038, 4.536, 12.226], [2.575, 7.444, 12.599], [-0.983, 6.589, 13.895], [0.645, 9.967, 15.08], [0.767, 4.095, 15.112], [1.476, 7.053, 15.32], [-0.884, 6.936, 17.358], [-0.929, 1.314, 17.794], [-2.808, 4.729, 18.055], [1.238, 3.558, 18.013], [-0.692, 9.586, 20.096], [-0.717, 4.336, 20.095], [-2.479, 7.358, 23.422], [1.55, 6.841, 22.432]]}, "structure_relaxed_in_r2scan": {"lattice_angstrom": [[4.012, 5.692, 0.0], [-4.012, 5.692, 0.0], [1.22, 1.329, 41.203]], "species": ["P", "Sr", "Sr", "P", "Sr", "P", "Sr", "In", "P", "In", "P", "P", "Al", "Al", "In", "In", "P", "P", "Al", "P", "Al", "P", "In", "In", "P", "P", "Al", "P", "Al", "P", "In", "In", "P", "P", "Al", "P", "Al", "P", "In", "In", "P", "P", "Al", "P", "Al", "P", "P", "P", "In", "In", "Al", "P", "Al", "P", "In", "P", "P", "Sr", "In", "Sr", "Sr", "P", "Sr", "Sr", "P", "P", "Sr", "Sr", "Sr", "Sr"], "cartesian_positions_angstrom": [[-1.041, 5.697, -16.189], [-2.134, 3.039, -16.3], [-1.849, 8.432, -15.807], [-0.312, 1.46, -14.664], [1.145, 5.791, -14.278], [0.229, 8.619, -13.636], [-2.38, 5.698, -13.081], [-1.397, 2.449, -12.449], [0.229, 4.334, -11.939], [-1.217, 9.243, -11.54], [-2.018, 6.966, -10.222], [1.995, 7.029, -10.155], [-0.004, 5.667, -10.028], [-0.122, 11.305, -9.929], [2.029, 8.531, -8.063], [-2.028, 8.469, -8.066], [0.019, 4.401, -8.021], [-0.008, 10.044, -7.948], [-4.012, 5.692, -6.018], [-2.006, 6.986, -6.018], [0.0, 5.692, -6.018], [2.006, 6.986, -6.018], [2.006, 2.846, -4.012], [-2.006, 2.846, -4.012], [0.0, 10.09, -4.012], [0.0, 4.398, -4.012], [-4.012, 5.692, -2.006], [-2.006, 6.986, -2.006], [0.0, 5.692, -2.006], [2.006, 6.986, -2.006], [2.006, 2.846, 0.0], [-2.006, 2.846, 0.0], [0.0, 10.09, 0.0], [0.0, 4.398, 0.0], [-4.012, 5.692, 2.006], [-2.006, 6.986, 2.006], [0.0, 5.692, 2.006], [2.006, 6.986, 2.006], [2.006, 2.846, 4.012], [-2.006, 2.846, 4.012], [0.0, 10.09, 4.012], [0.0, 4.398, 4.012], [-4.012, 5.692, 6.018], [-2.006, 6.986, 6.018], [0.0, 5.692, 6.018], [2.006, 6.986, 6.018], [0.026, 10.08, 8.002], [-0.05, 4.392, 8.034], [-2.017, 8.578, 8.03], [1.995, 8.508, 8.033], [-0.017, 11.361, 10.012], [1.961, 6.887, 9.916], [-0.036, 5.684, 10.065], [-2.036, 7.071, 10.089], [-1.763, 8.815, 11.997], [0.203, 10.359, 12.157], [-0.012, 4.592, 12.247], [2.574, 7.502, 12.582], [-0.912, 6.626, 13.89], [0.719, 10.024, 15.091], [0.826, 4.125, 15.121], [1.459, 7.084, 15.323], [-0.834, 6.952, 17.38], [-0.927, 1.331, 17.794], [-2.813, 4.81, 18.066], [1.242, 3.529, 18.001], [-0.698, 9.619, 20.072], [-0.72, 4.309, 20.074], [-2.476, 7.353, 23.404], [1.549, 6.83, 22.473]]}}, {"contact_face": "(100)", "contact_strains_percent": [-1.4, -6.7], "area_angstrom2": 68.5, "formula": "Al20In21P46Sr21", "electron_barrier_eV": 1.16, "hole_barrier_eV": 1.07, "interface_energy_J_per_m2": -2.11, "rough_electron_barriers_at_the_semiconductors_upper_and_lower_faces_from_the_field_in_its_middle_eV": [1.28, 1.04], "k_mesh": [6, 2, 1], "largest_force_eV_per_angstrom": 0.088, "relaxation_settled": true, "thickest_mixed_layer_angstrom": 5.7, "contact_atoms": 21, "contact_atoms_over_3.6_angstrom_from_the_semiconductors": 1, "structure_from_the_learned_potential": {"lattice_angstrom": [[0.0, 5.692, 0.0], [-12.035, 0.0, 0.0], [4.865, 2.392, 42.233]], "species": ["P", "P", "P", "P", "Sr", "Sr", "Sr", "In", "Sr", "Sr", "P", "In", "In", "P", "Al", "P", "P", "P", "Al", "Al", "Al", "In", "In", "In", "P", "P", "P", "Al", "P", "Al", "P", "Al", "P", "In", "In", "In", "P", "P", "P", "Al", "P", "Al", "P", "Al", "P", "In", "In", "In", "P", "P", "P", "Al", "P", "Al", "P", "Al", "P", "In", "In", "In", "P", "P", "P", "Al", "P", "Al", "P", "Al", "P", "P", "P", "P", "In", "In", "In", "Al", "Al", "Al", "P", "P", "P", "In", "P", "P", "In", "Sr", "In", "Sr", "Sr", "Sr", "Al", "P", "P", "P", "P", "Sr", "Sr", "Sr", "Sr", "P", "Sr", "Sr", "Sr", "Sr", "Sr", "Sr", "Sr", "Sr"], "cartesian_positions_angstrom": [[-1.408, 3.533, -18.888], [-7.413, 3.75, -17.525], [-3.84, 0.547, -16.212], [-11.224, 5.846, -16.143], [-1.462, 3.888, -15.579], [-9.106, 4.0, -14.977], [-5.61, 4.257, -14.634], [-7.566, 1.227, -13.656], [-11.315, 0.514, -13.108], [-3.52, 1.319, -13.048], [-4.08, 4.211, -12.037], [-9.767, 2.996, -12.038], [-1.004, 3.516, -12.032], [-7.791, 4.716, -12.038], [-6.171, 2.97, -11.765], [-1.946, 1.352, -10.277], [-10.112, 1.231, -10.097], [-5.97, 1.398, -10.006], [-3.998, 5.619, -10.078], [-0.135, 5.484, -9.996], [-8.0, 5.802, -9.965], [-2.024, 2.756, -8.117], [-10.047, 2.804, -8.065], [-5.985, 2.904, -7.978], [-3.96, 4.424, -8.03], [-8.036, 4.392, -8.03], [-0.026, 4.334, -7.958], [-8.024, 0.0, -6.018], [-10.03, 1.294, -6.018], [-4.012, 0.0, -6.018], [-6.018, 1.294, -6.018], [-12.035, 0.0, -6.018], [-2.006, 1.294, -6.018], [-10.03, 2.846, -4.012], [-6.018, 2.846, -4.012], [-2.006, 2.846, -4.012], [-8.024, 4.398, -4.012], [-4.012, 4.398, -4.012], [-12.035, 4.398, -4.012], [-8.024, 0.0, -2.006], [-10.03, 1.294, -2.006], [-4.012, 0.0, -2.006], [-6.018, 1.294, -2.006], [-12.035, 0.0, -2.006], [-2.006, 1.294, -2.006], [-10.03, 2.846, 0.0], [-6.018, 2.846, 0.0], [-2.006, 2.846, 0.0], [-8.024, 4.398, 0.0], [-4.012, 4.398, 0.0], [-12.035, 4.398, 0.0], [-8.024, 0.0, 2.006], [-10.03, 1.294, 2.006], [-4.012, 0.0, 2.006], [-6.018, 1.294, 2.006], [-12.035, 0.0, 2.006], [-2.006, 1.294, 2.006], [-10.03, 2.846, 4.012], [-6.018, 2.846, 4.012], [-2.006, 2.846, 4.012], [-8.024, 4.398, 4.012], [-4.012, 4.398, 4.012], [-12.035, 4.398, 4.012], [-8.024, 0.0, 6.018], [-10.03, 1.294, 6.018], [-4.012, 0.0, 6.018], [-6.018, 1.294, 6.018], [-12.035, 0.0, 6.018], [-2.006, 1.294, 6.018], [-12.038, 4.318, 7.9], [-4.008, 4.33, 8.011], [-8.019, 4.467, 8.062], [-9.968, 2.862, 8.008], [-6.072, 2.834, 8.059], [-1.993, 2.749, 8.14], [-11.883, 5.685, 9.794], [-4.094, 5.53, 10.028], [-8.118, 5.765, 10.101], [-10.062, 1.494, 10.117], [-6.045, 1.35, 10.117], [-1.922, 1.125, 10.192], [-11.021, 3.868, 11.593], [-4.366, 4.525, 12.165], [-8.512, 4.61, 12.202], [-6.582, 2.853, 12.286], [-3.706, 1.733, 12.499], [-0.335, 1.439, 12.536], [-9.382, 1.636, 13.612], [-1.879, 4.476, 14.015], [-6.302, 5.51, 14.277], [-1.401, 1.622, 15.066], [-3.822, 1.662, 15.615], [-11.646, 3.035, 15.829], [-8.137, 0.376, 16.616], [-2.421, 0.278, 16.777], [-11.256, 0.199, 17.038], [-8.439, 3.21, 17.402], [-5.359, 0.49, 17.939], [-2.346, 3.154, 17.915], [-11.387, 3.036, 18.068], [-11.512, 3.29, 20.879], [-8.571, 0.433, 20.42], [-5.654, 3.287, 21.01], [-2.597, 0.448, 21.631], [-11.49, 0.384, 24.077], [-8.614, 3.118, 24.146], [-5.672, 0.368, 24.068], [-2.158, 3.31, 25.067]]}, "structure_relaxed_in_r2scan": {"lattice_angstrom": [[0.0, 5.692, 0.0], [-12.035, 0.0, 0.0], [4.818, 2.397, 42.294]], "species": ["P", "P", "P", "P", "Sr", "Sr", "Sr", "In", "Sr", "Sr", "P", "In", "In", "P", "Al", "P", "P", "P", "Al", "Al", "Al", "In", "In", "In", "P", "P", "P", "Al", "P", "Al", "P", "Al", "P", "In", "In", "In", "P", "P", "P", "Al", "P", "Al", "P", "Al", "P", "In", "In", "In", "P", "P", "P", "Al", "P", "Al", "P", "Al", "P", "In", "In", "In", "P", "P", "P", "Al", "P", "Al", "P", "Al", "P", "P", "P", "P", "In", "In", "In", "Al", "Al", "Al", "P", "P", "P", "In", "P", "P", "In", "Sr", "In", "Sr", "Sr", "Sr", "Al", "P", "P", "P", "P", "Sr", "Sr", "Sr", "Sr", "P", "Sr", "Sr", "Sr", "Sr", "Sr", "Sr", "Sr", "Sr"], "cartesian_positions_angstrom": [[-1.374, 3.496, -18.754], [-7.334, 3.717, -17.509], [-3.798, 0.552, -16.222], [-11.182, 5.787, -16.1], [-1.408, 3.821, -15.563], [-9.052, 3.964, -14.968], [-5.58, 4.293, -14.665], [-7.548, 1.18, -13.642], [-11.259, 0.434, -13.092], [-3.557, 1.328, -13.054], [-4.102, 4.215, -12.022], [-9.801, 2.948, -12.084], [-1.055, 3.499, -11.97], [-7.822, 4.686, -12.025], [-6.193, 2.969, -11.799], [-1.975, 1.382, -10.259], [-10.121, 1.23, -10.094], [-5.992, 1.404, -10.03], [-4.028, 5.632, -10.073], [-0.169, 5.528, -9.988], [-8.012, 5.794, -9.968], [-2.037, 2.775, -8.097], [-10.053, 2.81, -8.068], [-5.991, 2.894, -7.991], [-3.979, 4.431, -8.029], [-8.037, 4.394, -8.028], [-0.035, 4.341, -7.966], [-8.024, 0.0, -6.018], [-10.03, 1.294, -6.018], [-4.012, 0.0, -6.018], [-6.018, 1.294, -6.018], [-12.035, 0.0, -6.018], [-2.006, 1.294, -6.018], [-10.03, 2.846, -4.012], [-6.018, 2.846, -4.012], [-2.006, 2.846, -4.012], [-8.024, 4.398, -4.012], [-4.012, 4.398, -4.012], [-12.035, 4.398, -4.012], [-8.024, 0.0, -2.006], [-10.03, 1.294, -2.006], [-4.012, 0.0, -2.006], [-6.018, 1.294, -2.006], [-12.035, 0.0, -2.006], [-2.006, 1.294, -2.006], [-10.03, 2.846, 0.0], [-6.018, 2.846, 0.0], [-2.006, 2.846, 0.0], [-8.024, 4.398, 0.0], [-4.012, 4.398, 0.0], [-12.035, 4.398, 0.0], [-8.024, 0.0, 2.006], [-10.03, 1.294, 2.006], [-4.012, 0.0, 2.006], [-6.018, 1.294, 2.006], [-12.035, 0.0, 2.006], [-2.006, 1.294, 2.006], [-10.03, 2.846, 4.012], [-6.018, 2.846, 4.012], [-2.006, 2.846, 4.012], [-8.024, 4.398, 4.012], [-4.012, 4.398, 4.012], [-12.035, 4.398, 4.012], [-8.024, 0.0, 6.018], [-10.03, 1.294, 6.018], [-4.012, 0.0, 6.018], [-6.018, 1.294, 6.018], [-12.035, 0.0, 6.018], [-2.006, 1.294, 6.018], [-12.038, 4.314, 7.872], [-3.998, 4.326, 8.015], [-8.016, 4.468, 8.064], [-9.972, 2.864, 8.001], [-6.066, 2.83, 8.065], [-1.981, 2.741, 8.156], [-11.857, 5.632, 9.796], [-4.084, 5.513, 10.039], [-8.11, 5.776, 10.102], [-10.057, 1.497, 10.117], [-6.029, 1.344, 10.123], [-1.886, 1.102, 10.215], [-10.949, 3.81, 11.494], [-4.357, 4.529, 12.178], [-8.497, 4.622, 12.183], [-6.591, 2.857, 12.28], [-3.718, 1.747, 12.483], [-0.345, 1.504, 12.558], [-9.397, 1.603, 13.627], [-1.773, 4.5, 13.864], [-6.269, 5.517, 14.282], [-1.481, 1.694, 15.017], [-3.876, 1.753, 15.624], [-11.701, 3.034, 15.827], [-8.145, 0.355, 16.618], [-2.434, 0.236, 16.618], [-11.274, 0.197, 17.058], [-8.463, 3.188, 17.406], [-5.358, 0.48, 17.953], [-2.385, 3.144, 17.896], [-11.422, 3.034, 18.048], [-11.519, 3.262, 20.862], [-8.563, 0.398, 20.606], [-5.564, 3.288, 20.987], [-2.59, 0.442, 21.684], [-11.493, 0.334, 24.172], [-8.594, 3.08, 24.201], [-5.66, 0.387, 24.086], [-2.222, 3.279, 25.083]]}}, {"contact_face": "(110)", "contact_strains_percent": [-6.7, -7.0], "area_angstrom2": 68.5, "formula": "Al20In21P46Sr17", "electron_barrier_eV": 1.05, "hole_barrier_eV": 1.19, "interface_energy_J_per_m2": -2.08, "rough_electron_barriers_at_the_semiconductors_upper_and_lower_faces_from_the_field_in_its_middle_eV": [1.15, 0.94], "k_mesh": [4, 4, 1], "largest_force_eV_per_angstrom": 0.046, "relaxation_settled": true, "thickest_mixed_layer_angstrom": 5.7, "contact_atoms": 17, "contact_atoms_over_3.6_angstrom_from_the_semiconductors": 0, "structure_from_the_learned_potential": {"lattice_angstrom": [[4.012, 5.692, 0.0], [-8.024, 5.692, 0.0], [-4.465, -0.712, 39.279]], "species": ["P", "Sr", "P", "P", "Sr", "Sr", "Sr", "P", "Sr", "Sr", "In", "P", "P", "In", "In", "P", "P", "P", "Al", "Al", "Al", "In", "In", "In", "P", "P", "P", "Al", "P", "Al", "P", "Al", "P", "In", "In", "In", "P", "P", "P", "Al", "P", "Al", "P", "Al", "P", "In", "In", "In", "P", "P", "P", "Al", "P", "Al", "P", "Al", "P", "In", "In", "In", "P", "P", "P", "Al", "P", "Al", "P", "Al", "P", "P", "P", "P", "In", "In", "In", "Al", "P", "Al", "Al", "P", "P", "Sr", "In", "P", "P", "In", "In", "P", "Al", "P", "Sr", "Sr", "Sr", "P", "Al", "Sr", "P", "P", "Sr", "Sr", "Sr", "Sr", "Sr", "Sr"], "cartesian_positions_angstrom": [[1.887, 4.117, -17.555], [-3.835, 7.908, -16.599], [-6.036, 5.516, -16.254], [-1.412, 6.299, -15.798], [3.059, 5.487, -15.166], [-4.176, 3.352, -15.124], [-0.026, 3.836, -15.1], [-4.041, 8.7, -13.607], [-5.961, 6.348, -13.249], [-2.052, 6.317, -12.97], [-1.785, 2.476, -12.477], [-4.052, 4.23, -12.115], [0.105, 4.443, -12.137], [2.468, 3.678, -11.537], [-2.535, 9.25, -11.433], [2.061, 7.0, -10.15], [-6.012, 7.021, -10.199], [-2.056, 7.022, -10.07], [0.037, 5.704, -10.097], [-4.037, 5.616, -10.058], [-3.996, 11.303, -9.936], [-1.983, 2.826, -8.084], [-6.041, 8.516, -8.058], [-1.991, 8.538, -7.978], [-0.004, 4.429, -8.067], [-3.999, 4.382, -8.034], [-4.01, 10.058, -7.942], [-4.012, 5.692, -6.018], [-2.006, 6.986, -6.018], [-8.024, 5.692, -6.018], [-6.018, 6.986, -6.018], [0.0, 5.692, -6.018], [2.006, 6.986, -6.018], [-2.006, 8.538, -4.012], [2.006, 2.846, -4.012], [-2.006, 2.846, -4.012], [-4.012, 4.398, -4.012], [-4.012, 10.09, -4.012], [0.0, 4.398, -4.012], [-4.012, 5.692, -2.006], [-2.006, 6.986, -2.006], [-8.024, 5.692, -2.006], [-6.018, 6.986, -2.006], [0.0, 5.692, -2.006], [2.006, 6.986, -2.006], [-2.006, 8.538, 0.0], [2.006, 2.846, 0.0], [-2.006, 2.846, 0.0], [-4.012, 4.398, 0.0], [-4.012, 10.09, 0.0], [0.0, 4.398, 0.0], [-4.012, 5.692, 2.006], [-2.006, 6.986, 2.006], [-8.024, 5.692, 2.006], [-6.018, 6.986, 2.006], [0.0, 5.692, 2.006], [2.006, 6.986, 2.006], [-2.006, 8.538, 4.012], [2.006, 2.846, 4.012], [-2.006, 2.846, 4.012], [-4.012, 4.398, 4.012], [-4.012, 10.09, 4.012], [0.0, 4.398, 4.012], [-4.012, 5.692, 6.018], [-2.006, 6.986, 6.018], [-8.024, 5.692, 6.018], [-6.018, 6.986, 6.018], [0.0, 5.692, 6.018], [2.006, 6.986, 6.018], [-3.973, 10.158, 8.061], [-0.033, 4.363, 8.015], [-4.018, 4.376, 8.032], [-2.04, 2.799, 8.039], [-5.977, 8.592, 7.973], [-2.019, 8.534, 8.044], [0.195, 0.234, 9.98], [1.952, 6.87, 10.042], [-0.12, 5.593, 10.054], [-4.079, 5.654, 10.051], [-2.081, 6.975, 10.057], [-5.878, 7.195, 10.043], [-5.349, 9.5, 11.892], [-2.234, 2.747, 12.004], [-0.203, 4.265, 12.078], [-4.192, 4.475, 12.148], [-1.715, 8.005, 12.344], [-6.742, 5.867, 12.669], [1.761, 6.768, 14.024], [-0.494, 5.953, 13.72], [-3.334, 9.237, 14.015], [0.043, 2.674, 14.757], [-4.121, 3.246, 14.964], [-4.232, 6.654, 14.948], [-1.466, 5.307, 15.846], [-3.263, 10.272, 16.128], [1.444, 5.659, 16.774], [-5.122, 4.53, 17.549], [-4.947, 8.942, 17.284], [-2.397, 7.564, 17.988], [-6.806, 6.899, 18.22], [-2.163, 3.768, 18.602], [-5.114, 9.661, 20.348], [0.086, 6.482, 21.064], [-4.759, 5.168, 20.869]]}, "structure_relaxed_in_r2scan": {"lattice_angstrom": [[4.012, 5.692, 0.0], [-8.024, 5.692, 0.0], [-4.452, -0.702, 39.268]], "species": ["P", "Sr", "P", "P", "Sr", "Sr", "Sr", "P", "Sr", "Sr", "In", "P", "P", "In", "In", "P", "P", "P", "Al", "Al", "Al", "In", "In", "In", "P", "P", "P", "Al", "P", "Al", "P", "Al", "P", "In", "In", "In", "P", "P", "P", "Al", "P", "Al", "P", "Al", "P", "In", "In", "In", "P", "P", "P", "Al", "P", "Al", "P", "Al", "P", "In", "In", "In", "P", "P", "P", "Al", "P", "Al", "P", "Al", "P", "P", "P", "P", "In", "In", "In", "Al", "P", "Al", "Al", "P", "P", "Sr", "In", "P", "P", "In", "In", "P", "Al", "P", "Sr", "Sr", "Sr", "P", "Al", "Sr", "P", "P", "Sr", "Sr", "Sr", "Sr", "Sr", "Sr"], "cartesian_positions_angstrom": [[1.872, 4.1, -17.519], [-3.864, 7.937, -16.534], [-6.082, 5.543, -16.244], [-1.441, 6.325, -15.778], [3.013, 5.477, -15.115], [-4.187, 3.388, -15.151], [-0.094, 3.828, -15.121], [-4.052, 8.715, -13.55], [-5.963, 6.33, -13.203], [-2.034, 6.369, -12.951], [-1.776, 2.522, -12.443], [-3.995, 4.233, -12.137], [0.1, 4.464, -12.168], [2.45, 3.699, -11.496], [-2.474, 9.268, -11.36], [2.064, 7.02, -10.126], [-6.018, 7.018, -10.178], [-2.04, 7.002, -10.045], [0.053, 5.701, -10.106], [-4.035, 5.614, -10.079], [-4.021, 11.291, -9.964], [-1.988, 2.84, -8.079], [-6.034, 8.509, -8.054], [-2.003, 8.536, -7.981], [0.008, 4.424, -8.065], [-4.01, 4.389, -8.037], [-4.018, 10.062, -7.945], [-4.012, 5.692, -6.018], [-2.006, 6.986, -6.018], [-8.024, 5.692, -6.018], [-6.018, 6.986, -6.018], [0.0, 5.692, -6.018], [2.006, 6.986, -6.018], [-2.006, 8.538, -4.012], [2.006, 2.846, -4.012], [-2.006, 2.846, -4.012], [-4.012, 4.398, -4.012], [-4.012, 10.09, -4.012], [0.0, 4.398, -4.012], [-4.012, 5.692, -2.006], [-2.006, 6.986, -2.006], [-8.024, 5.692, -2.006], [-6.018, 6.986, -2.006], [0.0, 5.692, -2.006], [2.006, 6.986, -2.006], [-2.006, 8.538, 0.0], [2.006, 2.846, 0.0], [-2.006, 2.846, 0.0], [-4.012, 4.398, 0.0], [-4.012, 10.09, 0.0], [0.0, 4.398, 0.0], [-4.012, 5.692, 2.006], [-2.006, 6.986, 2.006], [-8.024, 5.692, 2.006], [-6.018, 6.986, 2.006], [0.0, 5.692, 2.006], [2.006, 6.986, 2.006], [-2.006, 8.538, 4.012], [2.006, 2.846, 4.012], [-2.006, 2.846, 4.012], [-4.012, 4.398, 4.012], [-4.012, 10.09, 4.012], [0.0, 4.398, 4.012], [-4.012, 5.692, 6.018], [-2.006, 6.986, 6.018], [-8.024, 5.692, 6.018], [-6.018, 6.986, 6.018], [0.0, 5.692, 6.018], [2.006, 6.986, 6.018], [-3.965, 10.178, 8.051], [-0.028, 4.352, 8.008], [-4.006, 4.38, 8.031], [-2.036, 2.788, 8.05], [-5.956, 8.6, 7.973], [-2.019, 8.551, 8.036], [0.228, 0.212, 10.009], [1.96, 6.851, 10.038], [-0.117, 5.587, 10.039], [-4.071, 5.674, 10.041], [-2.068, 6.982, 10.04], [-5.861, 7.212, 10.046], [-5.378, 9.52, 11.908], [-2.254, 2.749, 11.982], [-0.221, 4.254, 12.068], [-4.18, 4.503, 12.16], [-1.728, 8.023, 12.33], [-6.744, 5.863, 12.654], [1.692, 6.777, 14.02], [-0.545, 5.933, 13.698], [-3.334, 9.264, 14.04], [0.012, 2.604, 14.721], [-4.156, 3.252, 14.967], [-4.227, 6.667, 14.903], [-1.498, 5.228, 15.802], [-3.333, 10.325, 16.149], [1.43, 5.618, 16.736], [-5.097, 4.483, 17.642], [-4.952, 8.885, 17.3], [-2.402, 7.514, 17.975], [-6.791, 6.883, 18.259], [-2.195, 3.706, 18.614], [-5.046, 9.678, 20.387], [0.078, 6.506, 21.031], [-4.745, 5.184, 20.905]]}}], "notes_on_the_results": {"notes": ["in cells 1, 2 and 3 the two interfaces together are rich in the semiconductor's anions, as the search could choose among a face's endings and add atoms; a real contact with fewer to draw on could have another barrier", "in cells 1 and 3 none of the contact's atoms is clear of the semiconductor's, so the Fermi level is the reacted layer's, which needn't be a metal", "in all of its cells the two crystals have mixed, so the interface isn't abrupt: the barrier there is that of the mixed layer found, and not of the contact's own crystal and face, and the interface energy includes the heat of that reaction, as far as this thin cell and short search let it go", "the search could add or remove atoms at the chemical potentials given, as if from a reservoir, and the interface energy includes what that gained; had the two crystals been their only source, with pure elements left over or the alloy's proportions shifted, the same cells would give −1.90 J/m², or less if those elements reacted in turn", "in cell 3 the thin contact has sheared, changed its structure or lost its order, as most atoms in its middle have left its crystal's sites, and the interface energy includes what that gained"]}, "run_times": ["structure search with the learned potential PET-MAD, 4 runs (70 to 177 atoms): 347 to 837 s each on 16 vCPUs (AMD EPYC, Intel Xeon).", "r²SCAN relaxation in our DFT code, 3 runs (70 to 108 atoms): 41 to 200 s each on 16 vCPUs (AMD EPYC, Intel Xeon).", "r²SCAN single point in our DFT code (70 atoms): 128 s on 16 vCPUs (AMD EPYC).", "r²SCAN single point in our DFT code, 2 runs (104 to 108 atoms): 102 to 104 s each on 16 vCPUs (AMD EPYC)."]}